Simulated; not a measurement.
{"formula": "Rb2HgTiS4", "space_group": "Fddd", "property": "refractive index and optical absorption", "method": {"name": "r²SCAN+rVV10 by independent particles, moved to HSE06's gap, without excitons, local fields, phonons or spin–orbit coupling", "program": "dft", "known_error": "In our tests on 54 crystals with direct gaps over 1.2 eV, it missed the refractive index measured below the gap by 3% on average, while Abbe numbers were about a quarter too high, and absorption near the edge was often only half the measured."}, "notes": ["If p, d or f levels of Hg form a band edge, spin–orbit coupling mixes them, which can brighten a weak or forbidden transition, though not one that parity forbids, and can shrink the spread between polarisations.", "The onsets share the error of HSE06's gap. In our tests on 150 semiconductors to which it gave 1 to 4 eV, HSE06 missed the measured gap by 0.3 eV on average, and was up to about 1 eV too narrow in ionic ones.", "Coordinates of k are in the reciprocal axes of the conventional cell.", "The remaining notes are on the crystal's structure and ground state.", "The gap in r²SCAN+rVV10 is typically 20 to 30% too narrow, by our tests."], "structure": {"origin_choice": 2, "cell": {"a": 5.889, "b": 13.465, "c": 23.457}, "sites": [["Rb", "16g", 0.125, 0.125, 0.3029], ["Hg", "8a", 0.125, 0.125, 0.125], ["Ti", "8b", 0.125, 0.125, 0.625], ["S", "32h", 0.0918, 0.2739, 0.8189]], "relaxed_in": "r²SCAN+rVV10", "starting_structure": "a calculated one from the Alexandria database"}, "values": {"refractive_index_at_long_wavelengths": 2.16, "electronic_permittivity": 4.68, "refractive_index_at_589_nm": 2.3, "refractive_index_at_589_nm_by_polarisation": {"along a": 2.35, "along b": 2.27, "along c": 2.27}, "birefringence_at_long_wavelengths": 0.089, "birefringence_at_589_nm": 0.082, "abbe_number": 10, "onset_of_direct_absorption_at_1_per_μm_eV": 3.07, "onset_above_band_gap_eV": 0.04, "onset_of_direct_absorption_at_10_per_μm_eV": 3.6, "direct_absorption_at_589_nm_per_μm": 0, "efficiency_of_an_ideal_solar_cell_0.5_μm_thick_by_direct_absorption_percent": 3.6}, "ground_state": {"method": "r²SCAN+rVV10", "program": "dft", "energy_above_hull_meV_per_atom": 50, "magnetic_order": "none"}, "notes_on_the_results": {"notes": ["Every transition is moved up by 0.75 eV, which makes the least direct gap 3.07 eV, as in HSE06. The band gap in HSE06 is 3.04 eV, and without phonons nothing is absorbed between the two.", "The transition across r²SCAN+rVV10's least direct gap, at a point near k = (0.52, 0.01, 0.01), is weak: its Kane energy 2|p|²/m is 0.38 eV, as a mean over polarisations (0.00 along a, 1.1 along b and 0.00 along c). The first transition at that point whose mean Kane energy is 1 eV or more lies 1.12 eV higher.", "Some polarisation reaches 1 per μm at 3.07 eV, and at 3.42 eV all of them do, a spread of 0.35 eV. By axis, it is first reached at 3.42 eV along a, 3.07 eV along b and 3.25 eV along c.", "Up to 10 eV, the mean ε₂, smoothed by 0.1 eV, has peaks of 6.1 at 4.3 eV, 5.4 at 5.1 eV, 7.1 at 6.0 eV and 4.0 at 8.4 eV.", "Sunlight (AM1.5G) offers 1.7 mA/cm² above the band gap of 3.04 eV, of which a film 500 nm thick on a mirror, with no reflection at its front, absorbs 1.4. With only the radiative loss of a perfect absorber with that gap, a film's efficiency would be 3.6%."]}, "run_times": {"this_property": ["HSE06 single point with band energies (16 atoms, 24 k-points, bands at 4 k-points): 15 s on 16 vCPUs (AMD EPYC).", "r²SCAN+rVV10 single point with independent-particle optics (16 atoms, 48 k-points, 24-point k-mesh for the optics, 166 bands, k·p interpolation between the k-points): 2.0 min on 4 vCPUs (Intel Xeon).", "r²SCAN+rVV10 single point with independent-particle optics (16 atoms, 48 k-points, 1 k-point for the optics, 40 empty bands): 67 s on 4 vCPUs (Intel Xeon).", "Together these used 17 vCPU-minutes."]}}